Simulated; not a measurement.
{"formula": "CHCuN7", "space_group": "P2_12_12_1", "property": "electric field gradients and quadrupole couplings", "method": {"name": "r²SCAN+rVV10", "program": "dft", "known_error": "In our tests on 74 crystals, none a known magnet or with a U, 83 quadrupole couplings lay typically 10% from the measured ones, but small ones can be far off, and in four salts with nearly degenerate d orbitals Fe's Mössbauer splittings were mostly 1.6 to 3 times too large."}, "notes": ["The gradients are for atoms at rest. Vzz is the tensor's principal value of largest size. A coupling is the size of eQVzz/h, for the isotope's tabulated quadrupole moment Q (Stone, IAEA, INDC(NDS)-0833, 2021). A site's number counts its element's sites in the structure's order.", "The gradients are those of the magnetic state, whose order, uneven filling of the orbitals or slight distortion can give a site a gradient or an asymmetry that the structure's symmetry forbids. Where it makes a site's atoms differ, the largest is given. An NQR line leaves out the hyperfine field of that order, which would split it.", "Our tests had no ²H, and no ¹⁴N in a molecule. Where water or a CH₃, NH₃ or NH₄ group turns, a measured coupling is an average, and can be far smaller.", "The remaining notes are on the crystal's structure and ground state.", "r²SCAN makes azides too stable beside N₂. So an azide can seem stable though the real one would release energy by giving off N₂.", "Without a U, the gap in r²SCAN+rVV10 of a compound with moments on an open d shell can be several times too narrow.", "r²SCAN+rVV10 can choose the wrong magnetic order, or give one to a crystal that really has none."], "caution": "Some of these results are doubtful; see the notes after them.", "structure": {"cell": {"a": 6.688, "b": 7.361, "c": 9.545}, "sites": [["Cu", "4a", 0.0879, 0.2349, 0.4825], ["C", "4a", 0.1748, 0.9979, 0.7392], ["N", "4a", 0.0063, 1.0046, 0.2307], ["N", "4a", 0.0733, 0.9041, 0.1292], ["N", "4a", 0.1628, 0.0678, 0.3018], ["N", "4a", 0.169, 0.6071, 0.9712], ["N", "4a", 0.1776, 0.443, 0.9825], ["N", "4a", 0.1833, 0.2884, 0.9909], ["N", "4a", 0.2273, 0.1013, 0.6314], ["H", "4a", 0.0224, 0.9736, 0.7711]], "relaxed_in": "r²SCAN+rVV10", "starting_structure": "a measured one from the Crystallography Open Database"}, "values": {"sites": {"Cu": {"Vzz_1e21_V_per_m2": -13.1, "asymmetry": 0.24, "Vzz_axis": "towards a neighbouring N", "isotope": "63Cu", "quadrupole_coupling_size_MHz": 69.9, "highest_NQR_line_MHz": 35.3}, "C": {"Vzz_1e21_V_per_m2": -2.01, "asymmetry": 0.58}, "N1": {"Vzz_1e21_V_per_m2": -9.2, "asymmetry": 0.46, "isotope": "14N", "quadrupole_coupling_size_MHz": 4.55, "highest_NQR_line_MHz": 3.94}, "N2": {"Vzz_1e21_V_per_m2": 6.43, "asymmetry": 0.69, "isotope": "14N", "quadrupole_coupling_size_MHz": 3.18, "highest_NQR_line_MHz": 2.93}, "N3": {"Vzz_1e21_V_per_m2": -7.26, "asymmetry": 0.61, "isotope": "14N", "quadrupole_coupling_size_MHz": 3.59, "highest_NQR_line_MHz": 3.24}, "N4": {"Vzz_1e21_V_per_m2": 7.28, "asymmetry": 0.69, "isotope": "14N", "quadrupole_coupling_size_MHz": 3.6, "highest_NQR_line_MHz": 3.32}, "N5": {"Vzz_1e21_V_per_m2": -0.59, "asymmetry": 0.65, "isotope": "14N", "quadrupole_coupling_size_MHz": 0.292, "highest_NQR_line_MHz": 0.266}, "N6": {"Vzz_1e21_V_per_m2": 3.59, "asymmetry": 0.69, "isotope": "14N", "quadrupole_coupling_size_MHz": 1.77, "highest_NQR_line_MHz": 1.64}, "N7": {"Vzz_1e21_V_per_m2": 5.74, "asymmetry": 0.84, "isotope": "14N", "quadrupole_coupling_size_MHz": 2.83, "highest_NQR_line_MHz": 2.72}, "H": {"Vzz_1e21_V_per_m2": 2.89, "asymmetry": 0.08, "isotope": "2H", "quadrupole_coupling_size_MHz": 0.2, "highest_NQR_line_MHz": 0.154}}}, "ground_state": {"method": "r²SCAN+rVV10", "program": "dft", "energy_above_hull_meV_per_atom": 435, "magnetic_order": "antiferromagnetic"}, "notes_on_the_results": {"notes": ["By Löwdin's projections, Cu's d orbitals hold 9.33 electrons, and dxy + dx²−y² − (dxz + dyz)/2 − dz² is −0.53, with z along the axis of Vzz. These counts move charge from anions to cations, so they compare only between sites with like neighbours, and to about 0.03 electron. A positive imbalance makes Vzz more positive, but uneven p orbitals, which aren't counted, often outweigh it.", "Where the asymmetry is near 1, Vzz's sign and axis say little."]}, "run_times": {"this_property": ["r²SCAN+rVV10 single point with electric field gradients (40 atoms, 90 k-points, spin-polarised): 95 s on 16 vCPUs (AMD EPYC).", "r²SCAN+rVV10 single point (40 atoms, 90 k-points, spin-polarised): 1.9 min on 16 vCPUs (AMD EPYC).", "Together these used 56 vCPU-minutes."]}}